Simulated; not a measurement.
{"formula": "TlZnSnCl5", "space_group": "C2/c", "property": "Mössbauer parameters", "of": {"nucleus": "119Sn"}, "method": {"name": "r²SCAN+rVV10", "program": "dft", "known_error": "In our tests its isomer shifts missed 27 measured ones by 0.12 mm/s on average, and its splittings were typically a quarter off, and too large for tin(II)."}, "notes": ["The parameters are for atoms at rest. Velocities are for the γ ray of 23.87 keV. The splitting has the sign of eQVzz, for the excited level's tabulated quadrupole moment Q of −132 mb (Stone, IAEA, INDC(NDS)-0833, 2021).", "The isomer shift is against CaSnO₃ or SnO₂, from the density at the nucleus by a straight line that is fitted to the measured shifts of 27 sites. How well it ranks similar crystals hasn't been tested.", "Spin–orbit coupling is left out, which can move the gradients at and beside Tl and Sn. In our tests it moved some heavy elements' by next to nothing, and Bi's in Bi₂Se₃ by over half.", "The remaining notes are on the crystal's structure and ground state.", "Without spin–orbit coupling, the gap in r²SCAN+rVV10 of a halide of Tl or Pb is typically about 10% too narrow."], "values": {"sites": {"Sn": {"isomer_shift_mm_per_s": 4.37, "quadrupole_splitting_mm_per_s": 0.76, "Vzz_1e21_V_per_m2": -9.15, "asymmetry": 0.15, "Vzz_axis": "towards a neighbouring Cl"}}}, "structure": {"cell": {"a": 8.883, "b": 12.157, "c": 9.54, "beta": 113.84}, "sites": [["Tl", "4e", 0, 0.3561, 0.25], ["Zn", "4e", 0, 0.6842, 0.25], ["Sn", "4a", 0, 0, 0], ["Cl", "4e", 0, 0.1061, 0.25], ["Cl", "8f", 0.1264, 0.2119, 0.6325], ["Cl", "8f", 0.1729, 0.4226, 0.9461]], "relaxed_in": "r²SCAN+rVV10", "starting_structure": "a calculated one from the Alexandria database"}, "ground_state": {"method": "r²SCAN+rVV10", "program": "dft", "energy_above_hull_meV_per_atom": 54, "magnetic_order": "none"}, "notes_on_the_results": {"notes": ["By Löwdin's projections, Sn's valence shell holds 1.95 s and 1.29 p electrons, of which the p orbital along the axis of Vzz holds 0.48 electrons, and the two across it 0.40 each on average. These counts move charge from anions to cations, so they compare only between sites with like neighbours, and to about 0.03 electron. In our tests an imbalance of under 0.2 electron followed the gradient poorly. In a few test crystals an s electron was worth about +3.6 mm/s of shift, and a p electron −0.4."]}, "run_times": {"this_property": ["r²SCAN+rVV10 single point with electric field gradients (16 atoms, 84 k-points): 18 s on 16 vCPUs (Intel Xeon).", "r²SCAN+rVV10 single point (16 atoms, 84 k-points): 18 s on 16 vCPUs (Intel Xeon).", "Together these used 9.6 vCPU-minutes."]}}